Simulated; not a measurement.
{"formula": "SrNi12Si6", "space_group": "R-3m", "property": "Bader charges", "method": {"name": "r²SCAN, with Bader's analysis of the density", "program": "our DFT code", "known_error": "In our tests on over 100 crystals, our DFT code's and VASP's mean charges of an element differed by 0.01 e in the median, and by about 0.3 e at most, in perchlorates, where our DFT code's match a calculation with all the electrons."}, "notes": ["Sites are numbered by element in the order of the structure's list, and are given only where an element's atoms differ by 0.05 e or more.", "A Bader charge is not an oxidation state: in a salt it's usually smaller, and in an alloy it also counts how the atoms share the space.", "Our own script averages the atoms' charges, and gives any maximum of the density on a bond between two like atoms of a non-metal or metalloid to those atoms.", "Electrons between the atoms, as in an electride, count as an atom's unless the density has a maximum there."], "values": {"mean_charges_e": {"Sr": 1.43, "Ni": -0.38, "Si": 0.53}, "charges_of_unlike_sites_e": {"Ni1": -0.53, "Ni2": -0.23}, "mean_basin_volumes_Å3": {"Sr": 17.9, "Ni": 13.1, "Si": 11.4}}, "structure": {"cell": {"a": 10.392, "c": 7.801}, "sites": [["Sr", "3a", 0, 0, 0], ["Ni", "18g", 0.3725, 0, 0.5], ["Ni", "18h", 0.0932, 0.9068, 0.3506], ["Si", "18h", 0.1454, 0.8546, 0.6094]], "relaxed_in": "r²SCAN", "starting_structure": "a calculated one from the Alexandria database"}, "ground_state": {"method": "r²SCAN", "program": "our DFT code", "energy_above_hull_meV_per_atom": 86, "magnetic_order": "none"}, "run_times": {"this_property": ["Our DFT code, r²SCAN single point with Bader charges (19 atoms, 448 k-points): 30 s on 16 vCPUs (Intel Xeon)."]}}